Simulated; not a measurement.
{"formula": "Sr2MnScSe5", "space_group": "Cmc2_1", "property": "relaxed structure and formation energy", "method": {"name": "r²SCAN+rVV10", "program": "dft"}, "notes": ["A learned potential took the relaxation's first steps, and DFT finished it. No distortion of lower symmetry was looked for, except any that an order of spins or orbitals brings, so the crystal may be unstable against one.", "The hull is built from a list of measured and predicted phases of these elements, in the same method. Most of those were relaxed by a learned potential and then loosely by DFT, which in a few left the potential's cell as it was.", "In our tests the cohesive energies of 22 transition metals missed by 0.4 eV per atom on average, and a compound carries its elements' errors in proportion.", "The states at the Fermi level are averaged over about 0.1 eV.", "A label such as Sr1 counts that element's sites, in the structure's order.", "Our list of phases has no other structure of this formula, so none was compared.", "Without a U, r²SCAN+rVV10 can turn an insulating sulfide or selenide with moments into a metal, as r²SCAN did GaV₄S₈ in our tests, though most such metals had no gap in HSE06 either.", "r²SCAN+rVV10 can give a metal moments that are too large, or that the real one lacks, and can choose the wrong order."], "structure": {"cell": {"a": 4.048, "b": 17.907, "c": 12.622}, "sites": [["Sr", "4a", 0, 0.1274, 0], ["Sr", "4a", 0, 0.1208, 0.3633], ["Mn", "4a", 0, 0.4419, 0.1121], ["Sc", "4a", 0, 0.2054, 0.7021], ["Se", "4a", 0, 0.0461, 0.7177], ["Se", "4a", 0, 0.2954, 0.3432], ["Se", "4a", 0, 0.3106, 0.0509], ["Se", "4a", 0, 0.3507, 0.683], ["Se", "4a", 0, 0.5006, 0.943]], "relaxed_in": "r²SCAN+rVV10", "before_relaxation": {"source": "a calculated one from the Alexandria database", "space_group": "Cmc2_1", "cell": {"a": 4.076, "b": 18.176, "c": 12.724}, "sites": [["Sr", "4a", 0, 0.1239, 0], ["Sr", "4a", 0, 0.1236, 0.3612], ["Mn", "4a", 0, 0.438, 0.1065], ["Sc", "4a", 0, 0.2039, 0.7015], ["Se", "4a", 0, 0.0463, 0.7092], ["Se", "4a", 0, 0.2976, 0.3424], ["Se", "4a", 0, 0.3094, 0.0494], ["Se", "4a", 0, 0.3481, 0.6813], ["Se", "4a", 0, 0.4979, 0.9404]]}}, "values": {"formation_energy_eV_per_atom": -1.781, "energy_above_hull_meV_per_atom": 58, "cohesive_energy_eV_per_atom": 4.57, "band_gap_eV": 0.0, "states_at_fermi_level_per_eV_per_atom": 0.22, "unenhanced_sommerfeld_coefficient_mJ_per_K2_per_mol_of_atoms": 0.52, "density_g_per_cm3": 4.86, "volume_Å3_per_atom": 25.41, "magnetic_order": "ferromagnetic", "kind_of_order_is_decided_in_this_method": true, "net_moment_μB_per_formula_unit": 4.0, "dimensions_of_bonding": 3, "is_polar": true, "nearest_neighbours_Å": {"Mn–Se": 2.38, "Sc–Se": 2.61, "Sr–Se": 3.09}, "neighbours": {"Sr1": "8 Se (7 at 3.10 to 3.34 and 1 at 3.85 Å) [1 more Se at 4.15 Å]", "Sr2": "8 Se at 3.09 to 3.51 Å", "Mn": "4 Se (1 at 2.38, 2 at 2.43 and 1 at 2.47 Å) [MnSe₄ tetrahedron, angles 98 to 117°]", "Sc": "6 Se at 2.61 to 2.86 Å [ScSe₆ octahedron, angles 85 to 97°]", "Se1": "2 Mn at 2.43 Å (113° apart), 1 Sc at 2.86 Å and 2 Sr at 3.51 and 3.85 Å", "Se2": "2 Sc at 2.70 Å (97° apart) and 3 Sr (1 at 3.14 and 2 at 3.15 Å)", "Se3": "1 Mn at 2.47 Å, 2 Sc at 2.80 Å and 3 Sr (1 at 3.34 and 2 at 3.35 Å)", "Se4": "1 Sc at 2.61 Å and 4 Sr (2 at 3.09 and 2 at 3.10 Å)", "Se5": "1 Mn at 2.38 Å and 4 Sr (2 at 3.12 and 2 at 3.14 Å)"}, "shortest_distances_of_other_pairs_Å": {"Mn–Sc": 3.51, "Sr–Mn": 3.9}, "lowest_mixture_of_other_formulas": [{"formula": "SrSc2Se4", "space_group": "Pnma", "share_of_atoms": 0.389, "formation_energy_eV_per_atom": -2.121, "structure_is_by_analogy": true}, {"formula": "SrSe", "space_group": "Fm-3m", "share_of_atoms": 0.333, "formation_energy_eV_per_atom": -2.388, "structure_is_from": "the Materials Project"}, {"formula": "MnSe2", "space_group": "P-3m1", "share_of_atoms": 0.167, "formation_energy_eV_per_atom": -0.685, "structure_is_by_analogy": true}, {"formula": "MnSe", "space_group": "P6_3/mmc", "share_of_atoms": 0.111, "formation_energy_eV_per_atom": -0.93, "structure_is_from": "the Materials Project"}], "energy_above_that_mixture_meV_per_atom": 58}, "notes_on_the_results": {"notes": ["Through its 8 Se, Sr1 shares faces with 3 Sr and 1 Sc, edges with 3 Sr and 2 Sc, and corners with 4 Sr, 5 Mn and 2 Sc. Through its 8 Se, Sr2 shares faces with 3 Sr, edges with 3 Sr, 2 Mn and 3 Sc, and corners with 4 Sr, 2 Mn and 3 Sc. Through its 4 Se, Mn shares edges with 2 Sr and 2 Sc, and corners with 7 Sr and 2 Mn (Mn–Se–Mn 113°). Through its 6 Se, Sc shares a face with 1 Sr, edges with 5 Sr, 2 Mn and 2 Sc, and corners with 5 Sr.", "The formation energy is relative to fcc Sr (ferromagnetic in r²SCAN+rVV10, unlike the real metal; the moments lower that metal by about 8 meV per Sr atom), antiferromagnetic δ-Mn (lower in r²SCAN+rVV10 than its usual form), hcp Sc (ferromagnetic in r²SCAN+rVV10, unlike the real metal; the moments lower that metal by about 40 meV per Sc atom) and trigonal Se.", "The MnSe₂ in the mixture lies 50 meV per atom below a measured form, which is in space group Pa-3 (COD 1010097).", "Its electrons could fill whole bands, but these overlap the next by at least 0.75 eV."], "on_the_method": {"known_error": "On compounds with a large volume per atom in our tests, it missed measured formation enthalpies by 0.06 eV per atom and volumes by 1.7% on average. Its competing phases and elements may have used any of our builds. Put on one zero, their energies agreed within 0.13 meV per atom in nine of ten, but about one magnetic run in fifty ended in another state."}}, "run_times": {"relaxation_and_ground_state": ["The learned potential PET-OMat, first guess at the structure, which DFT may not use (18 atoms): 11 s on 4 vCPUs (AMD EPYC).", "r²SCAN+rVV10 single point (18 atoms, 24 k-points, spin-polarised): 39 s on 4 vCPUs (AMD EPYC).", "r²SCAN+rVV10 single point, 15 runs (spin-polarised): from 25 s (18 atoms, 120 k-points, light settings) to 3.2 min (72 atoms, 40 k-points, light settings) on 16 vCPUs (AMD EPYC), summing to 19 min.", "r²SCAN+rVV10 relaxation (18 atoms, 120 k-points, spin-polarised, 6 steps): 69 s on 16 vCPUs (AMD EPYC).", "r²SCAN+rVV10 single point with band energies, 2 runs (18 atoms, 192 k-points, spin-polarised): 48 s (bands at 8 k-points) and 2.0 min (bands at 118 k-points) on 16 vCPUs (AMD EPYC).", "Together these used 6.1 vCPU-hours."]}}